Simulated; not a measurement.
{"formula": "Sr2PtGe3", "space_group": "Fmmm", "property": "core-level shift in X-ray photoemission", "of": {"line": "Ge 3d", "reference": "germanium, in space group 227"}, "method": {"name": "r²SCAN without spin–orbit coupling, with a core electron lifted to the Fermi level on one atom in a supercell of 48 atoms, and the valence electrons relaxed (ΔSCF). Our own script subtracts the reference crystal's result", "program": "VASP 6.6.1, with our DFT code and pydefect 0.10.1 for a charged supercell's images", "known_error": "In our tests on 43 lines of metals it missed the measured shifts by 0.3 eV on average, and Pd's and Pt's in intermetallics were about 0.6 too high."}, "notes": ["The reference is counted from its valence band's top, so the shift is higher than it would be from its Fermi level, by up to its gap. The reference's hole is corrected for its periodic images, and that is subtracted with it.", "The sites of Ge are numbered as the structure lists them, and a value without a site is the mean over its atoms.", "A positive shift is a higher binding energy than the reference's. The initial-state part is from the level's depth in the ground state, and the screening part is positive where the hole is screened less well than in the reference. Satellites, vibrations and surfaces are left out.", "The level's depth is from the crystal's own cell, and the screening part from two runs of the supercell with the same settings, with the hole and without. There the hole's atom is a species of its own, and the others may have softer PAW files.", "The reference was calculated at its measured structure."], "values": {"binding_energy_from_the_fermi_level_eV": 28.53, "binding_energy_shift_eV": -0.83, "initial_state_part_eV": -0.46, "screening_part_eV": -0.37, "binding_energy_from_the_fermi_level_by_site_eV": {"Ge1": 28.53, "Ge2": 28.52}, "binding_energy_shift_by_site_eV": {"Ge1": -0.83, "Ge2": -0.84}, "initial_state_part_by_site_eV": {"Ge1": -0.45, "Ge2": -0.47}, "screening_part_by_site_eV": {"Ge1": -0.38, "Ge2": -0.37}, "counted_from": "the Fermi level", "reference_counted_from": "the valence band's top"}, "structure": {"cell": {"a": 8.559, "b": 9.272, "c": 14.833}, "sites": [["Sr", "8f", 0.25, 0.25, 0.25], ["Sr", "8h", 0, 0.2458, 0], ["Pt", "8i", 0, 0, 0.167], ["Ge", "8i", 0, 0, 0.3313], ["Ge", "16n", 0.2474, 0, 0.0846]], "relaxed_in": "r²SCAN", "starting_structure": "a calculated one from the Alexandria database"}, "ground_state": {"method": "r²SCAN", "program": "our DFT code", "energy_above_hull_meV_per_atom": 0, "magnetic_order": "none"}, "run_times": {"this_property": ["Our DFT code, r²SCAN DFPT permittivity and Born charges with their ground state (2 atoms, 9×9×9 k-mesh, further k-points of its own for the field's response): 6 s on 4 vCPUs (AMD EPYC).", "pydefect, image-charge correction: 3 s on 4 vCPUs (AMD EPYC).", "Its runs, timed or not, include those on its reference."]}}